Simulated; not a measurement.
{"formula": "VMnNi2", "space_group": "P4/mmm", "property": "magnetic ground state among collinear orders", "method": {"name": "r²SCAN", "program": "dft", "known_error": "On metals of V to Ni other than oxides and halides in our tests, it told rightly whether a magnet has a net moment or is an antiferromagnet in 82 of 96, made strong magnets' net moments 14% too large on average, and gave moments to 13 of 22 that have no magnetic order. Its competing phases and elements may have used any of our builds. Put on one zero, their energies agreed within 0.13 meV per atom in nine of ten, but about one magnetic run in fifty ended in another state."}, "notes": ["The moments are spins alone, and a site's is that within a sphere whose radius is about 0.4 of its atom's shortest bond.", "Moments that are too large can reverse the polarisation's sign, as they do in iron.", "In our tests r²SCAN made most magnetic metals' net moments too large, a few by over half. A weak moment can be several times too large, and even a large one may not be real."], "caution": "Some of these results are doubtful; see the notes after them.", "values": {"magnetic_order": "ferrimagnetic", "kind_of_order_is_decided_in_this_method": true, "net_moment_μB_per_formula_unit": 1.83, "magnetisation_T": 0.46, "site_moments_μB": {"V": -1.6, "Mn": 3.1, "Ni": 0.32}, "spin_polarisation_at_fermi_level_percent": -84, "list_of_orders": [{"order": "the ground state's order (spins opposed in all of the Mn–V pairs at 2.53 Å, none of the Mn–Mn pairs at 3.57 Å and none of the V–V pairs at 3.66 Å)", "energy_meV_per_magnetic_atom": 0}, {"order": "spins opposed in all of the Mn–V pairs at 2.53 Å, none of the Mn–Mn pairs at 3.57 Å and all of the V–V pairs at 3.66 Å (1.2 μB on V)", "energy_meV_per_magnetic_atom": 195}, {"order": "spins opposed in half of the Mn–V pairs at 2.53 Å, all of the Mn–Mn pairs at 3.57 Å and all of the V–V pairs at 3.66 Å (0.4 μB on V)", "energy_meV_per_magnetic_atom": 316}]}, "structure": {"cell": {"a": 3.574, "c": 3.659}, "sites": [["V", "1a", 0, 0, 0], ["Mn", "1c", 0.5, 0.5, 0], ["Ni", "2e", 0, 0.5, 0.5]], "relaxed_in": "r²SCAN", "starting_structure": "a calculated one from the Alexandria database"}, "ground_state": {"method": "r²SCAN", "program": "dft", "energy_above_hull_meV_per_atom": 0}, "notes_on_the_results": {"notes": ["By their coarse meshes of k-points, the list's energies can be several meV off.", "The polarisation is averaged over about 0.1 eV, and is negative since it favours the minority spin.", "Spins are opposed in all of the Mn–V pairs at 2.53 Å and in none of the Mn–Mn pairs at 3.57 Å.", "This is the lowest state found from 12 collinear starts. The list's distances and energies, per V or Mn atom, are from rougher runs with fewer k-points, on the structure relaxed from parallel spins. Some spins of a parallel start turned over by themselves, so there is no relaxed parallel state to compare with. The list leaves out further states, from +320 up."]}}